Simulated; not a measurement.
{"material": "AlN with Ca on 25% of the cation sites and Sn on 25% of the cation sites, stress-free", "series": ["AlN with 12 Ca on cation sites and 12 X on cation sites, in a cell of 48 formula units, stress-free: the element X changes", "AlN with 12 X on cation sites and 12 Sn on cation sites, in a cell of 48 formula units, stress-free: the element X changes", "AlN with n Ca on cation sites and n Sn on cation sites, in a cell of 48 formula units, stress-free: the number n changes"], "method": "Plane-wave PAW DFT in our DFT code, with static nuclei, in a neutral periodic cell of 48 formula units, Al24Ca12Sn12N48. Structures were searched with the learned potential PET-MAD, which also proposed the steps, and relaxed on r²SCAN+rVV10's forces at the k-point (¼, ¼, ¼). Values in r²SCAN, PBEsol and LDA are each relaxed again in that functional, on its own lattice, and HSE06's are single points on the r²SCAN+rVV10 structures. Energies, gaps and charges are taken on four k-points that include Γ, after a search for lower electronic states, which also tries spin in the main method, and in the others if the gap is narrow. A gap is between the last filled and the first empty level there, a defect's included. The smooth cutoff is centred at 570 eV, or 510 eV in HSE06. The cell's size and c/a are free, and it keeps its hexagonal or cubic shape. The cations are in one fixed quasi-random arrangement. Coordinations are Hoppe's effective ones, with their weighted bond lengths. The layered structure is the wurtzite's own cell, relaxed with each column's mean buckling held at zero, so it needn't be a minimum. Rock salt and zinc blende have a quasi-random arrangement of their own. Two cells' levels are lined up by the mean electrostatic potential at their N atoms. There is no vibrational, surface or interface energy.", "known_errors": ["The checks against measurements give mean differences, for r²SCAN+rVV10 unless another method is named. Our marks were set beforehand. A value's is in brackets, and changes between compositions or stresses have to be within 50% of their size, with 80% going the right way.", "The lattice constant a, against AlScN and GaScN films: 0.8% off on 13 values (mark 1%); the changes are 31% off; 9 of 9 go the right way. This met our marks.", "The ratio c/a, against AlScN, AlBN, GaScN and ZnMgO films: 0.9% off on 20 values (mark 1.5%); the changes are 33% off; 12 of 12 go the right way. This met our marks.", "The HSE06 gap, against AlScN, AlBN, AlYN and ZnMgO films: 12% off on 13 values (mark 10%); the changes are 39% off; 7 of 8 go the right way. This missed our marks.", "The dopant's share past which rock salt is lower than wurtzite, against where it first appears in films: 33% off on 4 values (mark 25%). This missed our marks. It's 49% against 35 to 40% in AlScN, 37% against 58% in ZnMgO, and 19% against 30% in AlCrN.", "Other dopants weren't checked, nor the effects of vacancies or strain.", "VASP's r²SCAN+rVV10 differs by 1% on 7 energies (of 339 meV per formula unit on average).", "In undoped crystals, on 33 energies (of 350 meV per formula unit on average), the differences from the RPA are 3% for r²SCAN+rVV10, 5% for r²SCAN, 9% for PBEsol, 6% for LDA and 4% for HSE06.", "A doped cell's stress-free phases are searched twice, the second time harder. So a lower form may remain.", "Another quasi-random arrangement of the dopants changed 36 energies between phases by 5% on average, and 27 meV per formula unit at most."], "doubts": ["Some of these results are doubtful; see the notes after them."], "energy_over_the_wurtzite_phase_meV_per_formula_unit": {"layered hexagonal (held flat)": {"r²SCAN+rVV10": 204.5, "r²SCAN": 215.7, "PBEsol": 172.3, "LDA": 166.9, "HSE06": 213.7, "methods_agree_on_the_sign": "yes"}, "rock salt": {"r²SCAN+rVV10": 201.6, "r²SCAN": 244.7, "PBEsol": 156.2, "LDA": 138.4, "HSE06": 243.5, "methods_agree_on_the_sign": "yes"}, "zinc blende": {"r²SCAN+rVV10": 75.6, "r²SCAN": 75.1, "PBEsol": 68.1, "LDA": 69.1, "HSE06": 77.5, "methods_agree_on_the_sign": "yes"}}, "lowest_of_these": {"r²SCAN+rVV10": "wurtzite", "r²SCAN": "wurtzite", "PBEsol": "wurtzite", "LDA": "wurtzite", "HSE06": "wurtzite"}, "changes": {"from": "AlN, stress-free", "the layered hexagonal (held flat) phase's energy over the wurtzite phase's, in meV per formula unit": {"r²SCAN+rVV10": -12.9, "r²SCAN": -11.7, "PBEsol": -12.4, "LDA": -14.3, "HSE06": -2.2, "methods_agree_on_the_sign": "yes"}, "the rock salt phase's energy over the wurtzite phase's, in meV per formula unit": {"r²SCAN+rVV10": -99.3, "r²SCAN": -97.5, "PBEsol": -52.5, "LDA": -55.6, "HSE06": -46.9, "methods_agree_on_the_sign": "yes"}, "the zinc blende phase's energy over the wurtzite phase's, in meV per formula unit": {"r²SCAN+rVV10": 27.7, "r²SCAN": 26.8, "PBEsol": 23.6, "LDA": 24.0, "HSE06": 25.2, "methods_agree_on_the_sign": "yes"}, "the wurtzite phase's gap, in eV": {"r²SCAN+rVV10": -4.16, "r²SCAN": -4.18, "PBEsol": -3.72, "LDA": -3.92, "HSE06": -4.16, "methods_agree_on_the_sign": "yes"}, "the wurtzite phase's last filled and first empty levels, in eV": {"HSE06": [1.57, -2.59]}}, "phases": {"wurtzite": {"search": "PET-MAD relaxed 51 starts, of which 51 kept this phase, and r²SCAN+rVV10 refined 2.", "r²SCAN+rVV10": {"a_A": 3.37, "c_A": 5.315, "c_over_a": 1.577, "mean_u": 0.3866, "least_and_most_buckling_of_a_column_A": [0.29, 0.84], "volume_per_cation_site_A3": 26.14, "by_element": {"Al": {"coordination": 3.9, "bond_A": 1.914, "bader_charge_e": 2.48}, "Ca": {"coordination": 4.0, "bond_A": 2.298, "bader_charge_e": 1.45}, "Sn": {"coordination": 3.8, "bond_A": 2.065, "bader_charge_e": 1.96}, "N": {"coordination": 3.3, "bond_A": 1.978, "bader_charge_e": -2.09}}}, "r²SCAN": {"a_A": 3.377, "c_A": 5.328}, "PBEsol": {"a_A": 3.374, "c_A": 5.32}, "LDA": {"a_A": 3.345, "c_A": 5.271}, "gap_eV": {"r²SCAN+rVV10": 0.73, "r²SCAN": 0.72, "PBEsol": 0.39, "LDA": 0.5, "HSE06": 1.47}}, "layered hexagonal (held flat)": {"r²SCAN+rVV10": {"a_A": 3.566, "c_A": 4.525, "c_over_a": 1.269, "mean_u": 0.5, "least_and_most_buckling_of_a_column_A": [0.0, 0.0], "volume_per_cation_site_A3": 24.92, "by_element": {"Al": {"coordination": 4.1, "bond_A": 1.971, "bader_charge_e": 2.49}, "Ca": {"coordination": 4.7, "bond_A": 2.305, "bader_charge_e": 1.43}, "Sn": {"coordination": 4.4, "bond_A": 2.112, "bader_charge_e": 2.05}, "N": {"coordination": 3.8, "bond_A": 2.047, "bader_charge_e": -2.11}}}, "r²SCAN": {"a_A": 3.572, "c_A": 4.538}, "PBEsol": {"a_A": 3.574, "c_A": 4.516}, "LDA": {"a_A": 3.545, "c_A": 4.47}, "gap_eV": {"r²SCAN+rVV10": 0.75, "r²SCAN": 0.76, "PBEsol": 0.35, "LDA": 0.44, "HSE06": 1.49}, "last_filled_and_first_empty_levels'_shifts_from_the_wurtzite_phase_eV": {"HSE06": [0.29, 0.31]}}, "rock salt": {"search": "PET-MAD relaxed 51 starts, of which 51 kept this phase, and r²SCAN+rVV10 refined 2.", "r²SCAN+rVV10": {"a_A": 4.442, "volume_per_cation_site_A3": 21.91, "by_element": {"Al": {"coordination": 4.7, "bond_A": 2.027, "bader_charge_e": 2.49}, "Sn": {"coordination": 5.8, "bond_A": 2.2, "bader_charge_e": 2.1}, "Ca": {"coordination": 5.7, "bond_A": 2.373, "bader_charge_e": 1.43}, "N": {"coordination": 4.6, "bond_A": 2.116, "bader_charge_e": -2.13}}}, "r²SCAN": {"a_A": 4.457}, "PBEsol": {"a_A": 4.437}, "LDA": {"a_A": 4.396}, "gap_eV": {"r²SCAN+rVV10": 2.44, "r²SCAN": 2.38, "PBEsol": 1.9, "LDA": 2.09, "HSE06": 3.18}, "last_filled_and_first_empty_levels'_shifts_from_the_wurtzite_phase_eV": {"HSE06": [-0.57, 1.14]}}, "zinc blende": {"search": "PET-MAD relaxed 51 starts, of which 51 kept this phase, and r²SCAN+rVV10 refined 2.", "r²SCAN+rVV10": {"a_A": 4.717, "volume_per_cation_site_A3": 26.24, "by_element": {"Al": {"coordination": 3.8, "bond_A": 1.914, "bader_charge_e": 2.48}, "Sn": {"coordination": 3.9, "bond_A": 2.075, "bader_charge_e": 1.94}, "Ca": {"coordination": 3.9, "bond_A": 2.276, "bader_charge_e": 1.43}, "N": {"coordination": 3.3, "bond_A": 1.983, "bader_charge_e": -2.08}}}, "r²SCAN": {"a_A": 4.727}, "PBEsol": {"a_A": 4.722}, "LDA": {"a_A": 4.68}, "gap_eV": {"r²SCAN+rVV10": 0.8, "r²SCAN": 0.81, "PBEsol": 0.48, "LDA": 0.59, "HSE06": 1.53}, "last_filled_and_first_empty_levels'_shifts_from_the_wurtzite_phase_eV": {"HSE06": [-0.05, 0.01]}}}, "r²SCAN+rVV10_structure_of_the_wurtzite_phase": {"cell_A": [[10.111, 0.0, 0.0], [0.0, 11.675, 0.0], [0.0, 0.0, 10.63]], "fractional_positions": {"Al": "0.9967 0.0038 0.0009; 0.1666 0.2416 0.9929; 0.9899 0.0125 0.5004; 0.1467 0.2552 0.5065; 0.9880 0.1758 0.7463; 0.1443 0.4052 0.7431; 0.9873 0.6622 0.2638; 0.9888 0.4966 0.5146; 0.9915 0.6550 0.7413; 0.3366 0.1770 0.2602; 0.5069 0.4175 0.2621; 0.5058 0.2532 0.5010; 0.5110 0.9268 0.2669; 0.5160 0.9158 0.7506; 0.8321 0.2530 0.9806; 0.6757 0.9991 0.5034; 0.8366 0.2461 0.5129; 0.6705 0.1698 0.7387; 0.8293 0.4157 0.7438; 0.6690 0.4946 0.9970; 0.8317 0.9158 0.2686; 0.6757 0.4966 0.5121; 0.8339 0.7487 0.5023; 0.6828 0.6586 0.7493", "Ca": "0.9962 0.1642 0.2339; 0.1615 0.4061 0.2470; 0.1604 0.9293 0.2297; 0.1572 0.9254 0.7571; 0.3576 0.0115 0.0040; 0.3383 0.0084 0.4841; 0.3326 0.1655 0.7230; 0.5080 0.4126 0.7453; 0.3258 0.4820 0.0029; 0.3279 0.6686 0.7474; 0.7037 0.0056 0.0048; 0.8403 0.7548 0.0042", "Sn": "0.9913 0.4923 0.9885; 0.1579 0.7536 0.0036; 0.1435 0.7594 0.5050; 0.5065 0.2542 0.9981; 0.5113 0.7489 0.9884; 0.3335 0.6652 0.2506; 0.3227 0.4787 0.5022; 0.5118 0.7549 0.5182; 0.6655 0.1611 0.2563; 0.8252 0.4146 0.2555; 0.6687 0.6682 0.2583; 0.8393 0.9187 0.7329", "N": "0.9520 0.9875 0.1697; 0.1929 0.2306 0.1671; 0.9903 0.1725 0.4507; 0.1362 0.4160 0.4575; 0.9824 0.0288 0.6731; 0.1303 0.2570 0.6821; 0.9949 0.1670 0.9393; 0.1398 0.3932 0.9267; 0.9733 0.5158 0.1852; 0.1481 0.7233 0.2023; 0.9814 0.6528 0.4433; 0.1339 0.9226 0.4471; 0.9869 0.4959 0.6942; 0.1319 0.7393 0.6905; 0.0127 0.6540 0.9199; 0.1593 0.9245 0.9856; 0.3708 0.0198 0.2359; 0.5010 0.2598 0.2062; 0.3271 0.2139 0.4416; 0.5210 0.4179 0.4462; 0.3596 0.9699 0.6967; 0.5288 0.2380 0.6675; 0.3326 0.1954 0.9326; 0.5225 0.4196 0.9578; 0.3570 0.4976 0.2261; 0.5031 0.7642 0.1984; 0.3318 0.6707 0.4540; 0.5358 0.9084 0.4392; 0.3024 0.4797 0.6929; 0.5382 0.7517 0.7057; 0.3321 0.6740 0.9687; 0.5340 0.9066 0.9264; 0.6710 0.9891 0.2202; 0.8094 0.2613 0.1635; 0.6739 0.1661 0.4502; 0.8299 0.4120 0.4524; 0.6668 0.0053 0.6837; 0.8287 0.2565 0.6928; 0.6771 0.1836 0.9202; 0.8204 0.4132 0.9308; 0.6578 0.5007 0.1893; 0.8383 0.7546 0.2249; 0.6758 0.6560 0.4525; 0.8339 0.9143 0.4540; 0.6942 0.5111 0.6826; 0.8354 0.7391 0.6838; 0.6658 0.6437 0.9319; 0.8750 0.9194 0.9148"}}, "notes_on_the_results": {"doubts": ["The single point of the wurtzite phase gave no value in VASP.", "The single point of the layered phase gave no value in VASP.", "The single point of the rock salt phase gave no value in VASP.", "The single point of the zinc blende phase gave no value in VASP."]}, "run_times": ["one phase's search with PET-MAD, and its r²SCAN+rVV10 relaxations in our DFT code, 6 runs (96 atoms): 139 to 304 s each on 8 vCPUs (AMD EPYC, AMD EPYC 9755, Intel Xeon, Intel Xeon 6975P-C).", "one route's r²SCAN+rVV10 relaxations and elastic bands in our DFT code, with starts and steps from PET-MAD (96 atoms): 768 s on 8 vCPUs (AMD EPYC 9755).", "r²SCAN+rVV10 single points in our DFT code, with a search for lower electronic states and Bader charges (96 atoms): 740 s on 8 vCPUs (AMD EPYC 9755).", "the phases, bands and saddle relaxed again in r²SCAN, in our DFT code, with steps from PET-MAD (96 atoms): 509 s on 8 vCPUs (AMD EPYC 9755).", "r²SCAN single points in our DFT code, with a search for lower electronic states (96 atoms): 143 s on 8 vCPUs (AMD EPYC 9755).", "the phases, bands and saddle relaxed again in PBEsol, in our DFT code, with steps from PET-MAD (96 atoms): 406 s on 8 vCPUs (AMD EPYC 9755).", "PBEsol single points in our DFT code, with a search for lower electronic states (96 atoms): 562 s on 8 vCPUs (AMD EPYC 9755).", "the phases, bands and saddle relaxed again in LDA, in our DFT code, with steps from PET-MAD (96 atoms): 545 s on 8 vCPUs (AMD EPYC 9755).", "LDA single points in our DFT code, with a search for lower electronic states (96 atoms): 420 s on 8 vCPUs (AMD EPYC 9755).", "HSE06 single points in our DFT code, with a search for lower electronic states (96 atoms): 116 s on one H100."]}